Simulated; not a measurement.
{"formula": "CeRePO", "space_group": "P4/nmm", "property": "band gap", "method": {"name": "HSE06, without phonons or spin–orbit coupling", "program": "dft", "known_error": "In our tests HSE06 left no gap in two magnets that are measured to have one of about 1 eV or more."}, "notes": ["The calculation keeps the crystal's symmetry, so it could miss a gap that needs orbitals or charges to order, or atoms to pair.", "The remaining notes are on the crystal's structure and ground state.", "r²SCAN leaves the 4f electron of trivalent Ce at the Fermi level, which can make an insulator a metal. A partly filled 4f shell has several states in r²SCAN, and a calculation can end in one that is up to 0.1 eV per atom above the lowest.", "r²SCAN can give a metal moments that are too large, or that the real one lacks, and can choose the wrong order."], "caution": "Some of these results are doubtful; see the notes after them.", "structure": {"origin_choice": 2, "cell": {"a": 3.965, "c": 8.379}, "sites": [["Ce", "2c", 0.25, 0.25, 0.3528], ["Re", "2a", 0.75, 0.25, 0], ["P", "2c", 0.25, 0.25, 0.842], ["O", "2b", 0.75, 0.25, 0.5]], "relaxed_in": "r²SCAN", "starting_structure": "a calculated one from the Alexandria database"}, "values": {"band_gap_eV": 0.0, "sizes_of_the_largest_moments_within_atomic_spheres_μB": {"Ce": 0.89}}, "ground_state": {"method": "r²SCAN", "program": "dft", "energy_above_hull_meV_per_atom": 26, "band_gap_eV": 0.0, "band_gap_with_spin_orbit_eV": 0.0, "magnetic_order": "ferromagnetic"}, "notes_on_the_results": {"notes": ["Neither spin has a gap at the Fermi level in HSE06.", "HSE06's state is the lower of two that were found with the d or f orbitals filled differently, by 15 meV per atom.", "HSE06's run for the gap ends with other moments than the ground state's: the net moment per formula unit goes from 0.64 to 1.02 μB."]}, "run_times": {"this_property": ["HSE06 single point with band energies, 2 runs (8 atoms, 128 k-points, spin-polarised): 2.8 min (bands at 8 k-points) and 7.1 min (bands at 7 k-points) on 16 vCPUs.", "PBEsol+U single point, 2 runs (8 atoms, 18 k-points, spin-polarised): 7 to 11 s each on 4 vCPUs (Intel Xeon).", "PBEsol+U search for the lowest filling of the orbitals (8 atoms, 18 k-points, spin-polarised, light settings): 33 s on 4 vCPUs (Intel Xeon).", "Together these used 2.7 vCPU-hours."]}}